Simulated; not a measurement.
{"formula": "ZrPdIn5", "space_group": "P4/mmm", "property": "optical response and colour of a metal", "method": {"name": "r²SCAN", "program": "dft", "known_error": "In our tests on 21 metals, its reflectance near 633 nm missed the measured one by 4 percentage points in the median, but by 19 to 28 in copper, TiN and AuAl₂, and in an earlier test by 38 in VN."}, "notes": ["The spectrum is that of independent particles, without local fields or spin–orbit coupling. The free electrons' damping isn't calculated, but taken as 0.1 eV. The transitions between bands are smeared by 0.1 eV, and their lifetimes, which would smooth peaks and dips, are left out.", "A reflectance is a flat surface's at normal incidence, and the colour is that of its mirror reflection in daylight. They and ε are means over polarisations. The film is free-standing and has that mean ε, and the sunlight is AM1.5G. The sphere is far smaller than the wavelength, and a value for a range is a mean over photon energy. The dip is the lowest clear local minimum from 390 to 750 nm, and its place is only rough.", "The lowest plasmon is taken as the first energy at which ε₁ rises through zero with an ε₂ under 2, or under 5 if that zero is sharp. The strongest peak of energy loss can lie far higher. Over 8 eV ε₁ often grazes zero, so the plasmon can be many eV wide, and another zero could have counted. Its energy hasn't been tested against measurement."], "values": {"unscreened_plasma_energy_of_free_electrons_eV": 4.9, "least_unscreened_plasma_energy_over_polarisations_eV": 3.46, "polarisation_of_plasmon_and_onset": "across c", "lowest_plasmon_eV": 12.08, "interband_onset_eV": null, "reflectance_percent": {"450 nm": 57, "550 nm": 58, "633 nm": 57, "650 nm": 58}, "permittivity_at_633_nm": {"ε1": -0.41, "ε2": 24}, "dip_in_reflectance": {"wavelength_nm": 600, "reflectance_percent": 55}, "interband_ε2": {"0.5 eV": 71, "0.75 eV": 35, "1 eV": 24, "1.25 eV": 23, "1.5 eV": 27, "2 eV": 23, "3 eV": 17, "5 eV": 6.6}, "plasmonic_quality_−ε1/ε2_at_633_nm": 0.02, "colour_CIELAB": {"L*": 81, "a*": -2, "b*": 0, "C*": 2}, "sunlight_absorbed_by_an_opaque_piece_percent": 37, "daylight_through_a_10_nm_film_percent": 17, "width_of_hyperbolic_range_eV": 0.0, "absorption_of_a_small_sphere_in_water_um2_per_um3": {"400 to 700 nm": 13, "700 to 1350 nm": 4.8}, "mean_interband_ε2_from_800_to_2500_nm": 31}, "structure": {"cell": {"a": 4.654, "c": 7.171}, "sites": [["Zr", "1a", 0, 0, 0], ["Pd", "1b", 0, 0, 0.5], ["In", "1c", 0.5, 0.5, 0], ["In", "4i", 0, 0.5, 0.2899]], "relaxed_in": "r²SCAN", "starting_structure": "a calculated one from the Alexandria database"}, "ground_state": {"method": "r²SCAN", "program": "dft", "energy_above_hull_meV_per_atom": 57, "magnetic_order": "none"}, "notes_on_the_results": {"notes": ["The free electrons' plasma energy is 4.90 eV (5.5 across c and 3.5 along c). The plasmon is given for light polarised across c, where the crystal conducts best. That polarisation's ε₁ first rises through zero at 2.11 eV, but with an ε₂ of 19 that is too damped to count as a plasmon. The lowest zero that is sharp, or has little loss, is the plasmon at 12.08 eV.", "For light polarised across c, the ε₂ of the transitions between bands is already over 1 at 0.3 eV, the lowest energy that is looked at, so no onset is given. A clear window, in which it stays under 1 just above the plasmon, is looked for only where the plasmon lies under 5 eV.", "At 633 nm, by axis, ε is −2.6 + 18i across c and 4.0 + 36i along c. Depending on the polarisation, it reflects 55% across c and 61% along c, a contrast of 7 points by the unrounded values.", "The absorption of a small sphere of it in water has no strong, clear peak between 0.5 and 5 eV, but rises to 74 μm² per μm³ by 5 eV. The sphere's plasmon needs ε₁ near −3.5 and a small ε₂.", "From 0.70 eV to 2.10 eV, ε₁ is negative for one polarisation and positive for another. But to count as hyperbolic it has to be larger in size than ε₂ in both, and no such range is 0.05 eV wide. Within that stretch it comes nearest at 1.16 eV, where ε is −18 + 23i across c and 21 + 28i along c."]}, "run_times": {"this_property": ["r²SCAN single point with independent-particle optics (7 atoms, 384 k-points, 192-point k-mesh for the optics, 104 bands, k·p interpolation between the k-points): 56 s on 4 vCPUs (AMD EPYC)."]}}